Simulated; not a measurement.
{"formula": "NaSr2CeS4", "space_group": "P2/m", "property": "magnetic ground state among collinear orders", "method": {"name": "r²SCAN+rVV10", "program": "dft", "known_error": "On compounds of Ce, Yb and the actinides in our tests, it told rightly whether a magnet has a net moment or is an antiferromagnet in 29 of 41, and gave moments to 30 of 43 that have no magnetic order. Its competing phases and elements may have used any of our builds. Put on one zero, their energies agreed within 0.13 meV per atom in nine of ten, but about one magnetic run in fifty ended in another state."}, "notes": ["The moments are spins alone, and a site's is that within a sphere whose radius is about 0.4 of its atom's shortest bond.", "r²SCAN leaves the 4f electron of trivalent Ce at the Fermi level, which can make an insulator a metal. A partly filled 4f shell has several states in r²SCAN, and a calculation can end in one that is up to 0.1 eV per atom above the lowest.", "Beside the open 4f shell of trivalent Ce, Eu or Yb, the gap in r²SCAN+rVV10 usually opens at the 4f levels, and was 4 to 8 times too narrow in our tests on five oxides.", "The moment on Ce is the spin alone, without the orbital moment, which opposes the spin and is usually larger."], "caution": "Some of these results are doubtful; see the notes after them.", "values": {"magnetic_order": "antiferromagnetic", "kind_of_order_is_decided_in_this_method": false, "net_moment_μB_per_formula_unit": 0.0, "site_moments_μB": {"Ce": [1.0, -1.0]}, "list_of_orders": [{"order": "the ground state's order (spins opposed in all of the Ce–Ce pairs at 4.19 Å, none at 7.18 Å and none at 7.21 Å)", "energy_meV_per_magnetic_atom": -158}, {"order": "spins opposed in all of the Ce–Ce pairs at 4.19 Å, all at 7.18 Å and none at 7.21 Å", "energy_meV_per_magnetic_atom": -158}, {"order": "spins opposed in all of the Ce–Ce pairs at 4.19 Å, none at 7.18 Å and all at 7.21 Å", "energy_meV_per_magnetic_atom": -158}, {"order": "spins opposed in all of the Ce–Ce pairs at 4.19 Å, all at 7.18 Å and all at 7.21 Å", "energy_meV_per_magnetic_atom": -158}, {"order": "parallel spins", "energy_meV_per_magnetic_atom": 0}]}, "structure": {"cell": {"a": 7.176, "b": 4.208, "c": 7.204, "beta": 108.84}, "sites": [["Na", "1a", 0, 0, 0], ["Sr", "1f", 0, 0.5, 0.5], ["Sr", "1g", 0.5, 0, 0.5], ["Ce", "1e", 0.5, 0.5, 0], ["S", "2m", 0.2575, 0, 0.7617], ["S", "2n", 0.2582, 0.5, 0.244]], "relaxed_in": "r²SCAN+rVV10", "starting_structure": "a calculated one from the Alexandria database"}, "ground_state": {"method": "r²SCAN+rVV10", "program": "dft", "energy_above_hull_meV_per_atom": 30}, "notes_on_the_results": {"notes": ["By their coarse meshes of k-points, the list's energies can be several meV off.", "The magnetic order is undecided, since the states that were compared may fill their orbitals differently. The values are for the one that ends lowest. Spins are opposed in all of the Ce–Ce pairs at 4.21 Å. The spins form alternating (010) layers, 4.2 Å apart.", "This is the lowest state found from nine collinear starts. The list's distances and energies, per Ce, are from rougher runs with fewer k-points, on the structure relaxed from parallel spins. With the two compared states relaxed and with the full k-points, this state lies 160 meV per Ce below parallel spins. The list leaves out further states, from −0.1 up. In the list, the state at 0 is a metal.", "In our runs on such 4f spins, the parallel order and the best opposed one mostly lie within a few meV, so a difference this large probably comes from another filling of the 4f orbitals. So the order is in doubt."]}}